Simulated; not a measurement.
{"formula": "YZr4Zn5", "space_group": "P4/mmm", "property": "Bader charges", "method": {"name": "r²SCAN, with Bader's analysis of the density", "program": "our DFT code", "known_error": "In our tests on over 100 crystals, our DFT code's and VASP's mean charges of an element differed by 0.01 e in the median, and by about 0.3 e at most, in perchlorates, where our DFT code's match a calculation with all the electrons."}, "notes": ["Sites are numbered by element in the order of the structure's list, and are given only where an element's atoms differ by 0.05 e or more.", "A Bader charge is not an oxidation state: in a salt it's usually smaller, and in an alloy it also counts how the atoms share the space.", "Our own script averages the atoms' charges, and gives any maximum of the density on a bond between two like atoms of a non-metal or metalloid to those atoms.", "Electrons between the atoms, as in an electride, count as an atom's unless the density has a maximum there."], "values": {"mean_charges_e": {"Y": 1.41, "Zr": 1.1, "Zn": -1.16}, "charges_of_unlike_sites_e": {"Zn1": -1.09, "Zn2": -1.29, "Zn3": -1.07}, "mean_basin_volumes_Å3": {"Y": 17.0, "Zr": 17.1, "Zn": 21.1}}, "structure": {"cell": {"a": 3.369, "c": 16.828}, "sites": [["Y", "1a", 0, 0, 0], ["Zr", "2g", 0, 0, 0.2078], ["Zr", "2g", 0, 0, 0.4026], ["Zn", "1d", 0.5, 0.5, 0.5], ["Zn", "2h", 0.5, 0.5, 0.1137], ["Zn", "2h", 0.5, 0.5, 0.3054]], "relaxed_in": "r²SCAN", "starting_structure": "a calculated one from the Alexandria database"}, "ground_state": {"method": "r²SCAN", "program": "our DFT code", "energy_above_hull_meV_per_atom": 16, "magnetic_order": "none"}, "run_times": {"this_property": ["Our DFT code, r²SCAN single point with Bader charges (10 atoms, 484 k-points): 26 s on 4 vCPUs (AMD EPYC)."]}}